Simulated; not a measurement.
{"formula": "Sr9Cu2Zn4O14", "space_group": "C2/m", "property": "Bader charges", "method": {"name": "r²SCAN, with Bader's analysis of the density", "program": "our DFT code", "known_error": "In our tests on over 100 crystals, our DFT code's and VASP's mean charges of an element differed by 0.01 e in the median, and by about 0.3 e at most, in perchlorates, where our DFT code's match a calculation with all the electrons."}, "notes": ["Sites are numbered by element in the order of the structure's list, and are given only where an element's atoms differ by 0.05 e or more.", "A Bader charge is not an oxidation state: in a salt it's usually smaller, and in an alloy it also counts how the atoms share the space.", "Our own script averages the atoms' charges, and gives any maximum of the density on a bond between two like atoms of a non-metal or metalloid to those atoms.", "The remaining notes are on the crystal's structure and ground state.", "r²SCAN binds monovalent Cu in oxides too weakly against divalent Cu and the metal, by about 0.1 eV for each Cu atom in our test against measurement. So it makes Cu₂O unstable against CuO and Cu, though the real one is stable.", "r²SCAN puts Cu's and Ag's filled d levels too high, so such a compound's gap is typically 0.8 to 1.5 eV too narrow, and can close."], "structure": {"cell": {"a": 22.109, "b": 3.614, "c": 11.298, "beta": 98.62}, "sites": [["Sr", "2a", 0, 0, 0], ["Sr", "4i", 0.0096, 0, 0.3087], ["Sr", "4i", 0.1866, 0, 0.3977], ["Sr", "4i", 0.1862, 0, 0.7251], ["Sr", "4i", 0.1934, 0, 0.0703], ["Cu", "4i", 0.3933, 0, 0.1238], ["Zn", "4i", 0.3899, 0, 0.7972], ["Zn", "4i", 0.3975, 0, 0.4616], ["O", "4i", 0.0811, 0, 0.5906], ["O", "4i", 0.0936, 0, 0.1437], ["O", "4i", 0.2974, 0, 0.7689], ["O", "4i", 0.3033, 0, 0.4297], ["O", "4i", 0.3095, 0, 0.0986], ["O", "4i", 0.4114, 0, 0.6355], ["O", "4i", 0.4748, 0, 0.1497]], "relaxed_in": "r²SCAN", "starting_structure": "a measured one from the Crystallography Open Database"}, "values": {"mean_charges_e": {"Sr": 1.56, "Cu": 0.41, "Zn": 1.2, "O": -1.41}, "charges_of_unlike_sites_e": {"O1": -1.38, "O2": -1.38, "O3": -1.46, "O4": -1.46, "O5": -1.4, "O6": -1.41, "O7": -1.35}, "mean_basin_volumes_Å3": {"Sr": 16.8, "Cu": 18.8, "Zn": 11.0, "O": 15.3}}, "ground_state": {"method": "r²SCAN", "program": "our DFT code", "energy_above_hull_meV_per_atom": 2, "magnetic_order": "none"}, "run_times": {"this_property": ["Our DFT code, r²SCAN single point with Bader charges (29 atoms, 120 k-points): 35 s on 16 vCPUs (AMD EPYC)."]}}